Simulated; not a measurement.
{"formula": "CaZrGeO5", "space_group": "P-1", "property": "shifts of the vibrations at Γ with pressure", "method": {"name": "harmonic modes at Γ, from force constants by perturbation theory in r²SCAN, in cells with 2% less and more volume, with the shape and atoms relaxed", "program": "The DFT code, with our own scripts for the modes and their slopes", "known_error": "In our tests on 14 insulators without moments, half of 62 measured slopes, all under 10 cm⁻¹ per GPa, were met within 0.4, and nine in ten within 1.1."}, "notes": ["A Grüneisen parameter is −d ln ν/d ln V, and a slope is that times the frequency over the bulk modulus, both at zero pressure and 0 K.", "In our tests, two codes' Grüneisen parameters differed by up to 0.15 for lines above 170 cm⁻¹, and mostly by up to 0.4 for those from 90 to 150, and none under 90 was compared. For a line near 90 cm⁻¹ that pressure softens fast, they were −5.9 and −4.4.", "Polar modes are taken at their transverse frequencies.", "The cell's angles change too, so the axes' changes needn't add up to the volume's.", "The remaining notes are on the crystal's structure and ground state.", "The gap in r²SCAN is typically 20 to 30% too narrow, by our tests."], "structure": {"cell": {"a": 5.579, "b": 5.79, "c": 7.469, "alpha": 104.42, "beta": 101.78, "gamma": 107.29}, "sites": [["Ca", "2i", 0.3462, 0.6811, 0.2052], ["Zr", "1a", 0, 0, 0], ["Zr", "1b", 0, 0, 0.5], ["Ge", "2i", 0.3148, 0.6747, 0.7508], ["O", "2i", 0.0734, 0.6627, 0.8728], ["O", "2i", 0.1028, 0.9303, 0.2509], ["O", "2i", 0.2829, 0.3748, 0.6045], ["O", "2i", 0.3112, 0.891, 0.6251], ["O", "2i", 0.3975, 0.2459, 0.0567]], "relaxed_in": "r²SCAN", "starting_structure": "a calculated one from the Materials Project"}, "values": {"highest_mode_slope_cm-1_per_GPa": 4.9, "highest_mode_gruneisen_parameter": 0.59, "least_gruneisen_parameter_of_modes_from_50_cm-1": -0.72, "modes": [{"frequency_cm-1": 102, "symmetry": "Ag", "allowed_in": "Raman", "gruneisen_parameter": 4.6, "slope_cm-1_per_GPa": 4.5, "kinetic_energy_and_motion": "O 44%, Ca 39%, Ge 17%"}, {"frequency_cm-1": 105, "symmetry": "Au", "allowed_in": "infrared", "gruneisen_parameter": 5.8, "slope_cm-1_per_GPa": 5.8, "kinetic_energy_and_motion": "Ca 66%, Zr 20%"}, {"frequency_cm-1": 115, "symmetry": "Ag", "allowed_in": "Raman", "gruneisen_parameter": 1.1, "slope_cm-1_per_GPa": 1.2, "kinetic_energy_and_motion": "Ca 63%, O 25%"}, {"frequency_cm-1": 126, "symmetry": "Au", "allowed_in": "infrared", "gruneisen_parameter": -0.6, "slope_cm-1_per_GPa": -0.7, "kinetic_energy_and_motion": "Zr 49%, O 33%"}, {"frequency_cm-1": 130, "symmetry": "Au", "allowed_in": "infrared", "gruneisen_parameter": 0.0, "slope_cm-1_per_GPa": 0.0, "kinetic_energy_and_motion": "Zr 54%, O 27%, Ca 16%"}, {"frequency_cm-1": 147, "symmetry": "Ag", "allowed_in": "Raman", "gruneisen_parameter": 0.5, "slope_cm-1_per_GPa": 0.7, "kinetic_energy_and_motion": "O 51%, Ge 37%; shifts GeO₄ groups"}, {"frequency_cm-1": 153, "symmetry": "Au", "allowed_in": "infrared", "gruneisen_parameter": 0.1, "slope_cm-1_per_GPa": 0.1, "kinetic_energy_and_motion": "Zr 43%, O 26%, Ge 25%"}, {"frequency_cm-1": 156, "symmetry": "Ag", "allowed_in": "Raman", "gruneisen_parameter": 0.3, "slope_cm-1_per_GPa": 0.4, "kinetic_energy_and_motion": "O 52%, Ge 36%; shifts GeO₄ groups"}, {"frequency_cm-1": 182, "symmetry": "Au", "allowed_in": "infrared", "gruneisen_parameter": -0.72, "slope_cm-1_per_GPa": -1.3, "kinetic_energy_and_motion": "O 63%, Ca 21%"}, {"frequency_cm-1": 190, "symmetry": "Au", "allowed_in": "infrared", "gruneisen_parameter": 0.4, "slope_cm-1_per_GPa": 0.7, "kinetic_energy_and_motion": "O 63%, Ca 16%"}, {"frequency_cm-1": 192, "symmetry": "Ag", "allowed_in": "Raman", "gruneisen_parameter": 0.04, "slope_cm-1_per_GPa": 0.1, "kinetic_energy_and_motion": "Ge 46%, O 42%"}, {"frequency_cm-1": 223, "symmetry": "Ag", "allowed_in": "Raman", "gruneisen_parameter": 3.45, "slope_cm-1_per_GPa": 7.4, "kinetic_energy_and_motion": "Ca 70%, O 17%"}, {"frequency_cm-1": 224, "symmetry": "Au", "allowed_in": "infrared", "gruneisen_parameter": 0.41, "slope_cm-1_per_GPa": 0.9, "kinetic_energy_and_motion": "O 56%, Zr 29%"}, {"frequency_cm-1": 227, "symmetry": "Au", "allowed_in": "infrared", "gruneisen_parameter": 1.17, "slope_cm-1_per_GPa": 2.6, "kinetic_energy_and_motion": "O 35%, Ca 31%, Ge 19%"}, {"frequency_cm-1": 243, "symmetry": "Au", "allowed_in": "infrared", "gruneisen_parameter": 0.43, "slope_cm-1_per_GPa": 1.0, "kinetic_energy_and_motion": "O 41%, Zr 39%, Ca 18%"}, {"frequency_cm-1": 250, "symmetry": "Ag", "allowed_in": "Raman", "gruneisen_parameter": 1.38, "slope_cm-1_per_GPa": 3.3, "kinetic_energy_and_motion": "Ca 63%, O 28%"}, {"frequency_cm-1": 258, "symmetry": "Au", "allowed_in": "infrared", "gruneisen_parameter": 0.64, "slope_cm-1_per_GPa": 1.6, "kinetic_energy_and_motion": "O 46%, Zr 43%"}, {"frequency_cm-1": 261, "symmetry": "Ag", "allowed_in": "Raman", "gruneisen_parameter": 0.4, "slope_cm-1_per_GPa": 1.0, "kinetic_energy_and_motion": "O 76%, Ge 21%"}, {"frequency_cm-1": 266, "symmetry": "Au", "allowed_in": "infrared", "gruneisen_parameter": 0.99, "slope_cm-1_per_GPa": 2.5, "kinetic_energy_and_motion": "O 68%, Zr 19%"}, {"frequency_cm-1": 270, "symmetry": "Au", "allowed_in": "infrared", "gruneisen_parameter": 0.61, "slope_cm-1_per_GPa": 1.6, "kinetic_energy_and_motion": "Zr 50%, O 34%"}, {"frequency_cm-1": 281, "symmetry": "Ag", "allowed_in": "Raman", "gruneisen_parameter": 0.36, "slope_cm-1_per_GPa": 1.0, "kinetic_energy_and_motion": "O 80%"}, {"frequency_cm-1": 300, "symmetry": "Au", "allowed_in": "infrared", "gruneisen_parameter": 1.01, "slope_cm-1_per_GPa": 2.9, "kinetic_energy_and_motion": "Ca 43%, O 36%, Zr 20%"}, {"frequency_cm-1": 320, "symmetry": "Ag", "allowed_in": "Raman", "gruneisen_parameter": 0.94, "slope_cm-1_per_GPa": 2.9, "kinetic_energy_and_motion": "O 90%; turns GeO₄ groups"}, {"frequency_cm-1": 337, "symmetry": "Au", "allowed_in": "infrared", "gruneisen_parameter": 0.93, "slope_cm-1_per_GPa": 3.0, "kinetic_energy_and_motion": "O 75%; bends GeO₄ groups"}, {"frequency_cm-1": 339, "symmetry": "Ag", "allowed_in": "Raman", "gruneisen_parameter": 1.37, "slope_cm-1_per_GPa": 4.5, "kinetic_energy_and_motion": "O 96%; bends GeO₄ groups"}, {"frequency_cm-1": 379, "symmetry": "Au", "allowed_in": "infrared", "gruneisen_parameter": 1.4, "slope_cm-1_per_GPa": 5.1, "kinetic_energy_and_motion": "O 63%, Zr 23%; stretches Zr–O"}, {"frequency_cm-1": 389, "symmetry": "Au", "allowed_in": "infrared", "gruneisen_parameter": 0.7, "slope_cm-1_per_GPa": 2.6, "kinetic_energy_and_motion": "O 86%; bends GeO₄ groups"}, {"frequency_cm-1": 392, "symmetry": "Ag", "allowed_in": "Raman", "gruneisen_parameter": 1.17, "slope_cm-1_per_GPa": 4.4, "kinetic_energy_and_motion": "O 92%; bends GeO₄ groups"}, {"frequency_cm-1": 407, "symmetry": "Au", "allowed_in": "infrared", "gruneisen_parameter": 0.42, "slope_cm-1_per_GPa": 1.6, "kinetic_energy_and_motion": "O 61%, Ge 23%; bends GeO₄ groups"}, {"frequency_cm-1": 424, "symmetry": "Ag", "allowed_in": "Raman", "gruneisen_parameter": 0.74, "slope_cm-1_per_GPa": 3.0, "kinetic_energy_and_motion": "O 84%, Ge 16%; bends GeO₄ groups"}, {"frequency_cm-1": 440, "symmetry": "Au", "allowed_in": "infrared", "gruneisen_parameter": 0.93, "slope_cm-1_per_GPa": 3.9, "kinetic_energy_and_motion": "O 70%, Ge 19%; bends GeO₄ groups"}, {"frequency_cm-1": 442, "symmetry": "Ag", "allowed_in": "Raman", "gruneisen_parameter": 0.98, "slope_cm-1_per_GPa": 4.1, "kinetic_energy_and_motion": "O 84%; bends GeO₄ groups"}, {"frequency_cm-1": 467, "symmetry": "Ag", "allowed_in": "Raman", "gruneisen_parameter": 0.79, "slope_cm-1_per_GPa": 3.5, "kinetic_energy_and_motion": "O 88%; bends GeO₄ groups"}, {"frequency_cm-1": 486, "symmetry": "Au", "allowed_in": "infrared", "gruneisen_parameter": 1.79, "slope_cm-1_per_GPa": 8.4, "kinetic_energy_and_motion": "O 83%, Zr 17%; stretches Zr–O"}, {"frequency_cm-1": 497, "symmetry": "Au", "allowed_in": "infrared", "gruneisen_parameter": 1.5, "slope_cm-1_per_GPa": 7.2, "kinetic_energy_and_motion": "O 85%; stretches Zr–O"}, {"frequency_cm-1": 504, "symmetry": "Ag", "allowed_in": "Raman", "gruneisen_parameter": 1.08, "slope_cm-1_per_GPa": 5.2, "kinetic_energy_and_motion": "O 94%"}, {"frequency_cm-1": 667, "symmetry": "Au", "allowed_in": "infrared", "gruneisen_parameter": 0.48, "slope_cm-1_per_GPa": 3.1, "kinetic_energy_and_motion": "O 86%; stretches Ge–O antisymmetrically"}, {"frequency_cm-1": 678, "symmetry": "Ag", "allowed_in": "Raman", "gruneisen_parameter": 1.17, "slope_cm-1_per_GPa": 7.6, "kinetic_energy_and_motion": "O 94%; stretches Zr–O"}, {"frequency_cm-1": 697, "symmetry": "Ag", "allowed_in": "Raman", "gruneisen_parameter": 0.42, "slope_cm-1_per_GPa": 2.8, "kinetic_energy_and_motion": "O 88%; stretches Ge–O antisymmetrically"}, {"frequency_cm-1": 728, "symmetry": "Au", "allowed_in": "infrared", "gruneisen_parameter": 0.77, "slope_cm-1_per_GPa": 5.4, "kinetic_energy_and_motion": "O 84%, Ge 16%; stretches Ge–O antisymmetrically"}, {"frequency_cm-1": 731, "symmetry": "Au", "allowed_in": "infrared", "gruneisen_parameter": 0.65, "slope_cm-1_per_GPa": 4.5, "kinetic_energy_and_motion": "O 85%, Ge 15%; stretches Ge–O antisymmetrically"}, {"frequency_cm-1": 755, "symmetry": "Ag", "allowed_in": "Raman", "gruneisen_parameter": 0.74, "slope_cm-1_per_GPa": 5.4, "kinetic_energy_and_motion": "O 85%, Ge 15%; stretches Ge–O antisymmetrically"}, {"frequency_cm-1": 808, "symmetry": "Au", "allowed_in": "infrared", "gruneisen_parameter": 0.47, "slope_cm-1_per_GPa": 3.7, "kinetic_energy_and_motion": "O 98%; stretches Ge–O symmetrically"}, {"frequency_cm-1": 815, "symmetry": "Ag", "allowed_in": "Raman", "gruneisen_parameter": 0.42, "slope_cm-1_per_GPa": 3.3, "kinetic_energy_and_motion": "O 97%; stretches Ge–O"}, {"frequency_cm-1": 858, "symmetry": "Ag", "allowed_in": "Raman", "gruneisen_parameter": 0.59, "slope_cm-1_per_GPa": 4.9, "kinetic_energy_and_motion": "O 94%; stretches Ge–O"}], "bulk_modulus_GPa": 104, "percent_change_of_axes_for_1_percent_of_volume": {"a": 0.42, "b": 0.17, "c": 0.4}}, "ground_state": {"method": "r²SCAN", "program": "dft", "energy_above_hull_meV_per_atom": 10, "magnetic_order": "none"}, "notes_on_the_results": {"notes": ["A separate calculation of its harmonic spectrum, by frozen waves, found no imaginary mode at its own wavevectors."]}, "run_times": {"this_property": ["r²SCAN relaxation in a fixed cell, 11 runs (16 atoms, 210 k-points): from 19 s (4 steps) to 36 s (5 steps) on 16 vCPUs (AMD EPYC), summing to 4.9 min.", "r²SCAN DFPT Γ-point phonons with their ground state, 3 runs (16 atoms, 48 k-points): 27 to 58 s each on 16 vCPUs, summing to 1.9 min.", "Together these used 1.8 vCPU-hours."]}}